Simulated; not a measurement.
{"formula": "La3N2", "space_group": "P-3m1", "property": "one free layer's structure and bands, and the energy to peel it off the crystal", "method": {"name": "r²SCAN+rVV10", "program": "dft", "known_error": "In our tests its exfoliation energies lay within the wide scatter of measurements for three crystals and 35% under the one measurement for a fourth, and of gapless layers only graphene has been compared, whose work function it put 0.3 eV too low."}, "notes": ["Those differ slightly, which adds to the error of any difference between the runs, and can by itself fail a check.", "The layer's values leave out spin–orbit coupling.", "The layer was relaxed with about 14 Å of vacuum between its images, keeping its symmetry, and wasn't tested for distortions or unstable vibrations. Its cell is converged to about 0.3% by its stress, with any steps made between relaxations in fixed cells.", "The space group and the ground state are the bulk crystal's, as are the sizes of the errors in the later notes, though their warnings about the method hold for the layer too."], "caution": "Some of these results are doubtful; see the notes after them.", "values": {"exfoliation_energy_meV_per_Å2": 90.3, "exfoliation_energy_meV_per_atom": 216, "layer_band_gap_eV": 0.0, "layer_states_at_fermi_level_per_eV_per_atom": 0.72, "layer_work_function_eV": 3.64, "layer_magnetic_order": null, "layer_thickness_between_outermost_nuclei_Å": 5.71, "layer_strain_when_freed_percent": -0.5, "layer_spacing_in_the_crystal_Å": 9.62, "shortest_contact_between_layers_Å": 4.37}, "structure": {"free_layer": {"layer_group_in_its_standard_setting": "p-3m1", "cell": {"a": 3.695, "b": 3.695, "gamma": 120.0}, "columns": ["element", "x", "y", "height_Å"], "atoms": [["La", 0.3333, 0.6667, -2.853], ["La", 0.0, 0.0, 0.0], ["La", 0.6667, 0.3333, 2.853], ["N", 0.6667, 0.3333, -1.702], ["N", 0.3333, 0.6667, 1.702]], "relaxed_in": "r²SCAN+rVV10"}, "bulk_crystal": {"cell": {"a": 3.715, "c": 9.617}, "sites": [["La", "1a", 0, 0, 0], ["La", "2d", "1/3", "2/3", 0.3018], ["N", "2d", "1/3", "2/3", 0.8284]], "relaxed_in": "r²SCAN+rVV10", "starting_structure": "a calculated one from the Open Quantum Materials Database"}}, "ground_state": {"method": "r²SCAN+rVV10", "program": "dft", "energy_above_hull_meV_per_atom": 3, "magnetic_order": "ferromagnetic", "kind_of_order_is_decided_in_this_method": false}, "notes_on_the_results": {"notes": ["The crystal's moments died in the free layer, and its values are without them. But its runs passed through a lower state on the way, so it may well be magnetic, and no order is given.", "The shortest contact between the crystal's layers is La–La, which may be partly a chemical bond, unlike those in the van der Waals crystals of our tests.", "The remaining notes are on the crystal's structure and ground state.", "The magnetic order is undecided, since a rougher run with opposed spins, which are slight within the atomic spheres, ended near or below parallel spins and wasn't followed up. DFT often gives a metal weak moments that the real one lacks, so this one's may not be real."]}, "run_times": {"this_property": ["r²SCAN+rVV10 single point, 7 runs (5 atoms, 1,575 k-points, spin-polarised): 16 to 63 s each on 16 vCPUs (AMD EPYC), summing to 4.3 min.", "r²SCAN+rVV10 single point, 2 runs (5 atoms, 225 k-points, cell with vacuum): 14 s and 46 s (spin-polarised) on 4 vCPUs (AMD EPYC).", "r²SCAN+rVV10 relaxation in a fixed cell, 4 runs (5 atoms, 225 k-points, cell with vacuum, 5 steps): from 22 s to 69 s (spin-polarised) on 16 vCPUs, summing to 3.0 min.", "r²SCAN+rVV10 single point with band energies (5 atoms, 225 k-points, bands at 115 k-points, cell with vacuum): 9 s on 16 vCPUs (AMD EPYC).", "Together these used 2.0 vCPU-hours."]}}